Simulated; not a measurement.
{"formula": "Co6NiP4", "space_group": "P-6m2", "property": "magnetic ground state among collinear orders", "method": {"name": "r²SCAN", "program": "dft", "known_error": "On metals of V to Ni other than oxides and halides in our tests, it told rightly whether a magnet has a net moment or is an antiferromagnet in 82 of 96, made strong magnets' net moments 14% too large on average, and gave moments to 13 of 22 that have no magnetic order. Its competing phases and elements may have used any of our builds. Put on one zero, their energies agreed within 0.13 meV per atom in nine of ten, but about one magnetic run in fifty ended in another state."}, "notes": ["The moments are spins alone, and a site's is that within a sphere whose radius is about 0.4 of its atom's shortest bond.", "A label such as Co1 counts that element's sites, in the structure's order.", "r²SCAN puts the magnetic metals Cr, Fe and Co too low in energy beside many of their compounds, so one that has been made can seem unstable, most of all where that element is among its competing phases.", "Plain r²SCAN's moments in the antiferromagnetic metals that we tested were about right where the measured ones are large, but 1 to 2 μB too high where those are about 2 μB or less. Plain r²SCAN also gives moments, small or large, to many metals that have no magnetic order."], "caution": "Some of these results are doubtful; see the notes after them.", "values": {"magnetic_order": "antiferromagnetic", "kind_of_order_is_decided_in_this_method": false, "net_moment_μB_per_formula_unit": 0.0, "site_moments_μB": {"Co1": [0.58, -0.58, 0.48, -0.48]}, "list_of_orders": [{"order": "the ground state's order (spins opposed in all of the Co1–Co1 pairs at 3.20 Å and 2/3 at 3.98 Å)", "energy_meV_per_magnetic_atom": -1.8}, {"order": "spins opposed in none of the Co1–Co1 pairs at 3.20 Å, all of the Co1–Ni pairs at 3.29 Å and none of the Co1–Co1 pairs at 3.98 Å (0.3 μB on Ni)", "energy_meV_per_magnetic_atom": 0}, {"order": "spins opposed in all of the Co1–Co1 pairs at 3.20 Å and none at 3.98 Å", "energy_meV_per_magnetic_atom": 2.5}]}, "structure": {"cell": {"a": 6.524, "c": 3.205}, "sites": [["Co", "3j", 0.5367, 0.4633, 0], ["Co", "3k", 0.197, 0.803, 0.5], ["Ni", "1a", 0, 0, 0], ["P", "1c", "1/3", "2/3", 0], ["P", "3k", 0.8223, 0.1777, 0.5]], "relaxed_in": "r²SCAN", "starting_structure": "a calculated one from the Alexandria database"}, "ground_state": {"method": "r²SCAN", "program": "dft", "energy_above_hull_meV_per_atom": 44}, "notes_on_the_results": {"notes": ["By their coarse meshes of k-points, the list's energies can be several meV off.", "The magnetic order is undecided, since the lowest states are too close to rank with confidence. One of them has a net moment of 1.6 μB per formula unit, and the values are for another. Spins are parallel out to 2.54 Å, and opposed in all of the Co1–Co1 pairs at 3.20 Å and in 2/3 at 3.98 Å. The spins form (101) layers 1.1 to 1.7 Å apart, two up and two down.", "This is the lowest state found from 11 collinear starts. The list's distances and energies, per magnetic atom, are from rougher runs with fewer k-points, on the structure relaxed from parallel spins. With the full k-points, and relaxed only where that promised a gain, this state lies 2.8 meV per magnetic atom below the state that parallel spins led to. Relaxing this order promised next to no gain, so its structure is the one to which the parallel start relaxed. Some spins of a parallel start turned over by themselves, so there is no relaxed parallel state to compare with. The list leaves out further states, from +5.1 up. The atoms that count as magnetic here are half of the Co."]}}